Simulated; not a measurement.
{"material": "amorphous Ge₇Te₈₇Se₆", "family": "infrared chalcogenide glasses", "design": {"base": "Te", "second": "Se", "second_percent": 6, "third": "Ge", "third_percent": 7, "fourth": null, "fourth_percent": 0}, "nominal_atomic_percent": {"Ge": 7.0, "Se": 6.0, "Te": 87.0}, "method": "One cell of this glass. A learned potential (a NEP) made a melt of about 100 atoms at 1400 K. The DFT code then cooled it on r²SCAN+rVV10's own forces, from 1200 to 300 K at 14 K/ps under 0.3 GPa, at Γ, with large-core PAW datasets, a cutoff of 300 eV, a smearing of 0.15 eV, steps of 10 fs and a loose convergence of the electrons. It then relaxed the atoms and the volume at 0 K, with its usual datasets. One cell's values scatter about the glass's. The load was chosen to bring six trial glasses near their measured densities when a learned potential cooled them. So fast a quench leaves more disorder than a real glass has, and the composition may really crystallise or unmix. The DFT code calculated the cells in r²SCAN+rVV10 at Γ, without spin. A cell counts as relaxed if no force is over 0.15 eV/Å. A learned potential proposes how the ions follow a strain or a field, and directions in which it slides are pinned. That can leave one cell's modulus a fifth too high. The moduli are Voigt's averages, an upper bound. Neighbours are counted within 0.4 Å of the sum of their covalent radii but not across four-membered rings, and their means are over the atoms. The mean bond length averages each kind of bond's median. The formation energy is from the elements' crystals, in the same build and at the same cutoff but on their own k-meshes, with no correction. The electrons' responses are plain r²SCAN's. ε∞ and the Born charges are by perturbation theory, on a shifted 2×2×2 mesh. The spectrum is the DFT code's, of independent electrons on a 2×2×2 mesh, with the empty bands raised by HSE06's shift. Tauc's line is fitted where α is 100,000 to 400,000 per cm. The index is at 1550 nm, from that spectrum alone. The index leaves out the defects' absorption, below the Tauc gap or under 0.25 eV in r²SCAN. From that cut up to the foot of the range of Tauc's fit, or to 0.2 eV above the cut if that is higher, ε₂ is capped by a curve of Tauc's form, (1 − cut/E)², which is scaled to meet the spectrum there, so that ε₂ falls to zero with no step. That shape is a choice. The cut, and the share of ε₂ that the cap keeps, are the whole glass's. A nearly gapless cell's index can be a fifth from the others'. The gap between a cell's HSE06 levels is left out where its gap at Γ in r²SCAN+rVV10 is under 0.25 eV, as such a cell may have a lower state with spin.", "check_against_measurements": "None of these values has been checked against measurements.", "atoms_in_the_cell": {"Ge": 7, "Se": 6, "Te": 87}, "density_g_per_cm3": 5.546, "youngs_modulus_gpa": null, "mean_coordination": 2.28, "mean_bond_length_angstrom": 2.756, "formation_energy_ev_per_atom": 0.09, "refractive_index": 4.742, "tauc_gap_ev": 0.45, "bulk_modulus_gpa": null, "shear_modulus_gpa": null, "hse06_gap_between_levels_at_gamma_ev": null, "failures": ["It gave no response to a field. Its gap in r²SCAN is under 0.25 eV, at Γ or on a 2×2×2 mesh, which is too narrow for a response to a field."], "structure_relaxed_by_dft": {"cubic_cell_side_angstrom": 15.352, "positions_angstrom": {"Ge": [[13.295, 0.326, 10.851], [12.82, 13.545, 7.858], [1.069, 15.013, 12.989], [11.783, 1.338, 3.417], [6.621, 4.993, 15.08], [13.344, 0.032, 6.217], [4.968, 12.422, 5.241]], "Se": [[13.707, 2.636, 3.797], [11.866, 7.927, 3.125], [5.501, 6.221, 13.421], [13.576, 13.402, 10.174], [7.19, 11.936, 4.414], [7.766, 10.456, 8.884]], "Te": [[1.914, 12.985, 11.517], [6.281, 9.265, 10.546], [1.696, 9.817, 8.408], [13.455, 11.341, 1.817], [10.124, 9.228, 8.619], [6.518, 5.856, 4.29], [0.366, 7.921, 14.667], [0.877, 3.995, 1.91], [4.92, 12.227, 7.869], [6.944, 2.242, 2.935], [2.776, 9.21, 11.852], [9.326, 10.292, 15.109], [4.475, 14.973, 4.787], [2.658, 2.91, 3.855], [9.615, 13.063, 11.785], [7.609, 12.39, 14.316], [12.742, 7.506, 15.135], [11.446, 9.728, 11.509], [0.334, 0.084, 3.218], [3.154, 3.038, 8.898], [7.581, 14.5, 10.437], [8.492, 5.861, 10.747], [5.32, 4.36, 6.315], [9.888, 4.574, 12.734], [9.258, 4.737, 8.318], [10.346, 14.539, 13.983], [9.714, 4.35, 1.382], [3.025, 7.752, 2.295], [12.726, 14.214, 3.451], [3.061, 3.301, 13.017], [6.86, 9.906, 2.941], [7.914, 3.014, 13.907], [12.841, 5.953, 9.285], [9.204, 14.31, 5.846], [2.346, 6.342, 5.846], [5.727, 14.937, 12.414], [9.891, 1.58, 5.301], [3.376, 10.531, 4.425], [0.36, 8.392, 2.474], [11.695, 1.947, 9.59], [12.708, 6.845, 12.154], [5.682, 11.307, 0.78], [1.391, 12.866, 3.066], [12.472, 0.907, 13.278], [0.438, 8.172, 5.398], [14.804, 9.544, 10.013], [14.516, 14.24, 14.66], [13.789, 11.478, 6.506], [5.088, 3.789, 1.565], [13.156, 2.437, 7.347], [3.135, 9.197, 14.644], [13.221, 8.5, 8.021], [0.64, 0.088, 5.991], [5.927, 8.6, 14.64], [10.505, 10.6, 5.994], [5.103, 15.004, 8.006], [4.952, 3.284, 11.027], [1.605, 6.651, 11.896], [2.993, 0.86, 14.334], [7.303, 2.941, 7.678], [10.477, 1.271, 1.194], [4.563, 8.99, 6.522], [5.357, 7.097, 9.049], [12.998, 5.454, 3.585], [8.171, 6.705, 0.967], [10.134, 13.729, 2.405], [10.394, 4.637, 4.03], [0.286, 1.461, 11.204], [1.105, 3.776, 6.002], [10.229, 13.507, 8.271], [15.269, 4.675, 8.986], [7.258, 8.166, 5.668], [12.49, 10.606, 14.277], [13.39, 4.746, 0.143], [6.941, 15.35, 1.394], [2.487, 6.487, 9.156], [2.654, 0.319, 9.287], [14.198, 4.476, 12.806], [0.869, 12.111, 0.326], [9.154, 8.819, 12.815], [4.358, 12.551, 12.728], [2.577, 5.609, 0.472], [10.9, 10.944, 2.912], [4.343, 14.435, 2.035], [10.58, 7.884, 5.393], [15.125, 10.36, 13.291], [1.036, 12.292, 7.233]]}}, "notes_on_the_results": {"why_null": "Values of hse06_gap_between_levels_at_gamma_ev that aren't known to be sound are left out. Values of youngs_modulus_gpa, bulk_modulus_gpa and shear_modulus_gpa that aren't known to be sound are left out."}, "run_times": ["melt and quench on a learned NEP in LAMMPS, and an anneal on PET-MAD-S 1.6, of which only 4 hot melts are used here, 6 runs (100 atoms): 640 to 907 s each on 4 vCPUs (AMD EPYC, Intel Xeon).", "r²SCAN+rVV10 dynamics in the DFT code, for one of a quench's four stages, 16 runs (100 atoms): 199 to 378 s each on one H100.", "r²SCAN+rVV10 relaxation, 4 runs (100 atoms): 127 to 364 s each on 8 vCPUs (AMD EPYC).", "r²SCAN optical spectrum and HSE06 levels in the DFT code, 4 runs (100 atoms): 132 to 204 s each on 16 vCPUs (AMD EPYC).", "r²SCAN+rVV10 elastic constants in the DFT code, with the ions' moves proposed by the learned potential PET-MAD-S 1.6, 4 runs (100 atoms): 352 to 829 s each on 16 vCPUs (AMD EPYC, Intel Xeon).", "r²SCAN response to a field in the DFT code (100 atoms): 29 s on one H100.", "r²SCAN+rVV10 force constants in the DFT code, along moves proposed by the learned potential PET-MAD-S 1.6 (100 atoms): 158 s on 16 vCPUs (AMD EPYC)."]}